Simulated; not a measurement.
{"formula": "Zr6CN5", "space_group": "C2/m", "property": "orbital make-up of the electronic states", "method": {"name": "r²SCAN, with Löwdin's projections of the states", "program": "our DFT code", "known_error": "In our tests on 61 crystals, our DFT code and VASP agreed within 0.05 eV on a centre and 1 point on a share nine times in ten, but another choice of orbitals often changes a share by 10 to 60% of itself, and typically moves a centre by 0.1 eV, or by 0.3 for an early metal's d and 0.7 for a metal's p."}, "notes": ["Our DFT code projects the states on free atoms' orbitals, made orthogonal by Löwdin's method, and our own script averages over energy, so counts and shares are approximate.", "A shell's centre is the mean energy of the middle 80% of its filled states, over all its element's atoms, and its marks are the means around their 10% and 90% points. Its count includes its share of the bonds, so a formally empty shell has one too.", "What a shell has below the lowest energy that is counted, as in the 2s bands of N, O and F, is left out, so its count can be short.", "Energies are from the Fermi level, and states are counted down to −12 eV. A shell may have gaps between its marks, so its centre is a mean and needn't be a level. Weight in a distant band can pull a mark far out, and the centre too.", "Densities of states are of both spins, and are converged to about 5%, except beside narrow peaks and in dips. Those at the Fermi level are averaged over about 0.1 eV, so beside a steep edge they take in its tail.", "The rest of the states lies in shells that aren't named, such as most elements' outer s, or in no orbital, as between the atoms. Most metals' empty p shells aren't projected on, so their neighbours' counts and shares take in part of that weight."], "structure": {"cell": {"a": 5.643, "b": 9.777, "c": 5.645, "beta": 109.46}, "sites": [["Zr", "4i", 0.2472, 0, 0.7555], ["Zr", "8j", 0.247, 0.1644, 0.2491], ["C", "2a", 0, 0, 0], ["N", "2d", 0, 0.5, 0.5], ["N", "4g", 0, 0.3329, 0], ["N", "4h", 0, 0.1657, 0.5]], "relaxed_in": "r²SCAN", "starting_structure": "a calculated one from the Alexandria database"}, "values": {"filled_shells": {"Zr 4d": {"electrons_per_atom": 2.5, "centre_eV": -4.21, "lower_mark_eV": -6.8, "upper_mark_eV": -0.6}, "C 2p": {"electrons_per_atom": 3.3, "centre_eV": -3.86, "lower_mark_eV": -5.5, "upper_mark_eV": -2.7}, "N 2p": {"electrons_per_atom": 4.2, "centre_eV": -5.12, "lower_mark_eV": -6.5, "upper_mark_eV": -3.4}}, "states_at_the_fermi_level_per_eV_per_atom": 0.27, "mean_states_per_eV_per_atom_in_ranges_from_the_fermi_level": {"−1.5 to 0 eV": 0.21, "−0.3 to 0 eV": 0.28, "0 to 0.3 eV": 0.28, "0 to 1.5 eV": 0.36}, "shares_at_the_fermi_level_percent": {"Zr 4d": 79, "N 2p": 15, "C 2p": 3, "the rest": 3}, "states_at_the_fermi_level_per_eV_per_atom_of_its_element": {"Zr 4d": 0.43, "C 2p": 0.085, "N 2p": 0.097}}, "ground_state": {"method": "r²SCAN", "program": "our DFT code", "energy_above_hull_meV_per_atom": 1, "magnetic_order": "none"}, "notes_on_the_results": {"notes": ["Within 1.5 eV of the Fermi level the density of states, per eV and atom and averaged over about 0.1 eV, is highest (0.44) at the upper end of that range. Within 1.5 eV of the Fermi level it is lowest (0.13) at the lower end of that range."]}, "run_times": {"this_property": ["Our DFT code, r²SCAN single point with density of states (12 atoms, 448 k-points, 2,548-point k-mesh for the density of states): 35 s on 16 vCPUs (AMD EPYC)."]}}